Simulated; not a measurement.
{"material": "amorphous Nb₀.₉Al₀.₁O₂.₄ on 4H-SiC", "family": "amorphous insulators on GaN and silicon carbide", "design": {"channel": "4H-SiC", "host": "Nb", "guest": "Al", "share": 0.1, "nitrogen": 0}, "what": "one cell of amorphous Nb₀.₉Al₀.₁O₂.₄", "formula": "Al3Nb27O72", "method": "Quenched from the melt with the learned potential PET-MAD, which also gave the vibrations, and relaxed with its cell in r²SCAN (our DFT code). The gap with vibrations is from one snapshot, so its difference from the gap at rest is noisy. A gap is at Γ. It passes over one filled level for every 20 anions, and up to as many empty ones that are spread over fewer than ten atoms. Our DFT code is version 0.2.0, and VASP is version 6.6.1, in our patched build r10. PET-MAD gives forces in two ways, as the gradient of its energy and by a quicker direct prediction, which needn't agree with it. This cell was quenched with the gradient, and the glasses in the method's own check against measurements with the direct forces. The optical permittivity is from r²SCAN in VASP.", "check_against_measurements": {"summary": "Barriers for holes were compared with 18 photoemission values from three groups, mostly of simple oxides on GaN. A change of insulator within one group's values was 0.63 eV off, against 1.03 eV for predicting no change, but among the metal oxides alone it was hardly better than predicting no change. Barriers for electrons failed the same check (1.6 eV off, no better than no change), and oxynitrides, the interface's own dipole and the other properties are unchecked.", "properties": {"barrier for holes": {"bar": "missed, with an error in a change of 0.63 eV, where 0.5 was allowed and predicting no change gives 1.03", "least_change_taken_as_resolved": "0.65 eV"}}, "failed": {"barrier for electrons": "an error in a change of 1.63 eV, against a bar of 0.50 and 1.60 for predicting no change"}}, "known_limit": "Against 12 measured cases on GaN and SiC, ten of this method's conduction edges were within about 0.8 eV, as often high as low. MgO's was about 3 eV too low, and that of an oxide of Al and Ti 1.5 eV too high. So a change in the barrier for electrons between insulators was no better than predicting none.", "caveats": ["By our own rule, a cell is partly crystallised if its cations' strongest Bragg peak is over half a perfect crystal's. Glassy ones have 0.15 to 0.4 of it, and some lie between.", "The hybrid's gaps of these glasses can miss those of real films by about 2 eV either way. Silica's is 9.9 eV against a measured 8.9 (Afanas'ev and Stesmans, 2000), and MgO's barriers on GaN are 2.3 eV for holes and 0.1 for electrons, against a measured 1.2 and 2.8 (Supardan and colleagues, 2019)."], "quench_ps": 14.1, "partly_crystallised": false, "density_g_cm3": 3.705, "optical_permittivity_zz": 3.884, "gap_ev": {"r2scan": 3.52, "hse06": 4.537, "dielectric_dependent_pbe0": 5.367, "dielectric_dependent_pbe0_with_vibrations": 5.019}, "cations": {"Al": {"anions_around": 4.0, "median_bond_angstrom": 1.756}, "Nb": {"anions_around": 5.148, "median_bond_angstrom": 1.925}}, "largest_force_left_ev_angstrom": 0.042, "structure_from_learned_potential": {"lattice_angstrom": [[11.927, 0.0, 0.0], [0.0, 11.927, 0.0], [0.0, 0.0, 11.927]], "sites_fractional": [["Al", 0.3208, 0.3132, 0.9523], ["Nb", 0.488, 0.9549, 0.4949], ["O", 0.0946, 0.2334, 0.4898], ["O", 0.112, 0.8659, 0.7491], ["Nb", 0.2087, 0.9452, 0.6513], ["O", 0.8838, 0.2627, 0.5798], ["O", 0.639, 0.3268, 0.7124], ["Nb", 0.2825, 0.7281, 0.0946], ["O", 0.8005, 0.7986, 0.259], ["O", 0.5344, 0.6437, 0.265], ["Al", 0.8196, 0.362, 0.4901], ["O", 0.9648, 0.4927, 0.0697], ["O", 0.6183, 0.202, 0.1101], ["O", 0.2437, 0.3274, 0.0756], ["Nb", 0.9644, 0.8161, 0.8044], ["Nb", 0.8914, 0.5815, 0.6625], ["O", 0.3586, 0.4788, 0.2047], ["O", 0.0382, 0.5362, 0.6697], ["O", 0.2825, 0.5713, 0.8019], ["O", 0.4457, 0.5056, 0.4103], ["Nb", 0.5625, 0.248, 0.5744], ["O", 0.7765, 0.0082, 0.0177], ["O", 0.6629, 0.4104, 0.9585], ["O", 0.8401, 0.5031, 0.5403], ["O", 0.5287, 0.2218, 0.3264], ["O", 0.3154, 0.9885, 0.7688], ["O", 0.5851, 0.8054, 0.8207], ["O", 0.4407, 0.9985, 0.3257], ["Nb", 0.6753, 0.3446, 0.1054], ["O", 0.7459, 0.0324, 0.816], ["Nb", 0.7575, 0.9161, 0.1508], ["Nb", 0.3046, 0.4619, 0.4654], ["O", 0.2579, 0.4443, 0.6137], ["Nb", 0.7362, 0.368, 0.8234], ["Nb", 0.1673, 0.451, 0.7519], ["O", 0.7341, 0.669, 0.6844], ["O", 0.3778, 0.1825, 0.926], ["O", 0.2427, 0.1314, 0.317], ["O", 0.1669, 0.0276, 0.1271], ["Nb", 0.0544, 0.5975, 0.0029], ["Nb", 0.6789, 0.9044, 0.9002], ["O", 0.1607, 0.7489, 0.0082], ["O", 0.9585, 0.1457, 0.0251], ["O", 0.8335, 0.4838, 0.7798], ["Nb", 0.0158, 0.2044, 0.6344], ["O", 0.9259, 0.9401, 0.1612], ["O", 0.5857, 0.8481, 0.3993], ["O", 0.043, 0.7437, 0.3653], ["O", 0.5631, 0.0902, 0.5161], ["O", 0.5212, 0.5947, 0.7741], ["Nb", 0.5154, 0.7121, 0.4037], ["O", 0.0792, 0.5175, 0.2557], ["Nb", 0.0167, 0.0623, 0.1413], ["Nb", 0.8751, 0.0848, 0.8879], ["O", 0.2478, 0.6991, 0.2418], ["O", 0.821, 0.3464, 0.1514], ["Nb", 0.434, 0.0798, 0.827], ["O", 0.3998, 0.1043, 0.1469], ["O", 0.2315, 0.3688, 0.3551], ["Nb", 0.2021, 0.7608, 0.3981], ["O", 0.5417, 0.0035, 0.9078], ["O", 0.5393, 0.8589, 0.6123], ["O", 0.6791, 0.3165, 0.4937], ["O", 0.2427, 0.3454, 0.8336], ["O", 0.2328, 0.5954, 0.4434], ["O", 0.6686, 0.0108, 0.2329], ["O", 0.8046, 0.8278, 0.8411], ["Nb", 0.9272, 0.705, 0.2621], ["O", 0.9522, 0.1207, 0.752], ["Nb", 0.1276, 0.2252, 0.341], ["O", 0.3754, 0.7704, 0.4276], ["O", 0.9669, 0.9566, 0.8937], ["O", 0.2224, 0.9023, 0.3262], ["O", 0.0773, 0.3184, 0.213], ["O", 0.8616, 0.5642, 0.2786], ["O", 0.3461, 0.9778, 0.5499], ["O", 0.0869, 0.5042, 0.8808], ["O", 0.404, 0.6653, 0.0028], ["O", 0.9333, 0.7407, 0.6661], ["O", 0.0107, 0.126, 0.2852], ["Nb", 0.5923, 0.7132, 0.686], ["Nb", 0.9463, 0.4303, 0.2344], ["Al", 0.4875, 0.5049, 0.2667], ["O", 0.9787, 0.7053, 0.1219], ["O", 0.4385, 0.3187, 0.5382], ["O", 0.5596, 0.647, 0.5407], ["O", 0.1852, 0.8246, 0.5411], ["O", 0.9792, 0.6918, 0.8903], ["O", 0.0725, 0.3201, 0.7109], ["O", 0.4992, 0.1581, 0.7138], ["Nb", 0.5342, 0.1137, 0.2312], ["Nb", 0.4109, 0.564, 0.8825], ["O", 0.6712, 0.8316, 0.0504], ["O", 0.2002, 0.5551, 0.0708], ["Nb", 0.2122, 0.436, 0.182], ["O", 0.8146, 0.2501, 0.876], ["Nb", 0.3031, 0.9976, 0.2231], ["O", 0.4222, 0.4233, 0.9432], ["O", 0.3392, 0.8745, 0.1252], ["O", 0.5937, 0.4287, 0.2023], ["O", 0.1212, 0.0642, 0.6189], ["O", 0.9015, 0.3598, 0.3665]]}, "structure_after_r2scan": {"lattice_angstrom": [[11.758, -0.013, -0.015], [-0.013, 11.95, 0.006], [-0.015, 0.006, 11.932]], "sites_fractional": [["Al", 0.3183, 0.3135, 0.9475], ["Nb", 0.4872, 0.9571, 0.4952], ["O", 0.1013, 0.2338, 0.4931], ["O", 0.1118, 0.8563, 0.7456], ["Nb", 0.2032, 0.9413, 0.6466], ["O", 0.8794, 0.2507, 0.5736], ["O", 0.6343, 0.3258, 0.7117], ["Nb", 0.2873, 0.7282, 0.0931], ["O", 0.782, 0.7926, 0.2553], ["O", 0.5375, 0.6507, 0.261], ["Al", 0.8197, 0.3599, 0.4911], ["O", 0.9698, 0.4942, 0.0748], ["O", 0.6174, 0.2118, 0.1125], ["O", 0.2447, 0.328, 0.073], ["Nb", 0.9621, 0.8102, 0.8014], ["Nb", 0.8887, 0.5778, 0.6691], ["O", 0.369, 0.4747, 0.2064], ["O", 0.0414, 0.5465, 0.6739], ["O", 0.2758, 0.575, 0.8106], ["O", 0.454, 0.5161, 0.413], ["Nb", 0.5576, 0.2515, 0.573], ["O", 0.7764, 0.0025, 0.0202], ["O", 0.6617, 0.4215, 0.9585], ["O", 0.8398, 0.4975, 0.5475], ["O", 0.5153, 0.2325, 0.3243], ["O", 0.3068, 0.9891, 0.766], ["O", 0.5834, 0.8041, 0.8165], ["O", 0.4412, 0.003, 0.3267], ["Nb", 0.6808, 0.3515, 0.1041], ["O", 0.7518, 0.0255, 0.8155], ["Nb", 0.7451, 0.916, 0.1539], ["Nb", 0.3156, 0.458, 0.468], ["O", 0.2642, 0.456, 0.6157], ["Nb", 0.7313, 0.3645, 0.8267], ["Nb", 0.1657, 0.4528, 0.7496], ["O", 0.7327, 0.6547, 0.7073], ["O", 0.3741, 0.1815, 0.9246], ["O", 0.2437, 0.1293, 0.3174], ["O", 0.1618, 0.0202, 0.1339], ["Nb", 0.0594, 0.5954, 0.0005], ["Nb", 0.6758, 0.9025, 0.9021], ["O", 0.1609, 0.7458, 0.0075], ["O", 0.9573, 0.1369, 0.0339], ["O", 0.8416, 0.4684, 0.7817], ["Nb", 0.0144, 0.2031, 0.6333], ["O", 0.9196, 0.9301, 0.1748], ["O", 0.5879, 0.8578, 0.3957], ["O", 0.0449, 0.7472, 0.3534], ["O", 0.5608, 0.0956, 0.5155], ["O", 0.5081, 0.5949, 0.7587], ["Nb", 0.5243, 0.7178, 0.4009], ["O", 0.0913, 0.5153, 0.2569], ["Nb", 0.0116, 0.0543, 0.1526], ["Nb", 0.8778, 0.0834, 0.8925], ["O", 0.2563, 0.6967, 0.2406], ["O", 0.828, 0.3475, 0.1513], ["Nb", 0.4268, 0.0811, 0.8221], ["O", 0.3995, 0.1034, 0.1445], ["O", 0.2407, 0.3664, 0.3575], ["Nb", 0.2046, 0.7496, 0.3978], ["O", 0.5406, 0.0053, 0.8967], ["O", 0.5389, 0.8602, 0.6094], ["O", 0.6757, 0.3181, 0.4928], ["O", 0.2411, 0.3425, 0.8268], ["O", 0.2363, 0.5921, 0.4407], ["O", 0.6662, 0.0192, 0.2353], ["O", 0.8035, 0.8209, 0.8537], ["Nb", 0.9228, 0.7164, 0.252], ["O", 0.96, 0.1443, 0.7698], ["Nb", 0.1305, 0.2255, 0.344], ["O", 0.3804, 0.7666, 0.433], ["O", 0.9678, 0.9551, 0.8849], ["O", 0.2308, 0.8951, 0.3258], ["O", 0.0809, 0.3175, 0.2155], ["O", 0.8728, 0.5713, 0.2771], ["O", 0.3411, 0.9778, 0.548], ["O", 0.0847, 0.494, 0.8842], ["O", 0.4102, 0.667, 0.0013], ["O", 0.9224, 0.7416, 0.6639], ["O", 0.0088, 0.1258, 0.2922], ["Nb", 0.5936, 0.7103, 0.6854], ["Nb", 0.9527, 0.4324, 0.2363], ["Al", 0.4965, 0.5101, 0.2691], ["O", 0.9701, 0.7058, 0.1106], ["O", 0.4325, 0.3268, 0.5346], ["O", 0.5898, 0.6566, 0.532], ["O", 0.1836, 0.819, 0.5376], ["O", 0.9814, 0.6819, 0.8801], ["O", 0.0708, 0.3295, 0.6934], ["O", 0.487, 0.1626, 0.7084], ["Nb", 0.5306, 0.1236, 0.231], ["Nb", 0.4104, 0.5656, 0.8815], ["O", 0.6522, 0.8366, 0.053], ["O", 0.2072, 0.5542, 0.0699], ["Nb", 0.22, 0.4348, 0.1828], ["O", 0.7955, 0.2434, 0.8897], ["Nb", 0.3042, 0.9939, 0.2269], ["O", 0.4209, 0.4236, 0.9376], ["O", 0.3417, 0.8738, 0.1244], ["O", 0.6068, 0.4355, 0.2074], ["O", 0.1054, 0.055, 0.6162], ["O", 0.9034, 0.3643, 0.3689]]}, "run_times": ["r²SCAN and HSE06 on the channel's crystal in our DFT code (8 atoms): 8 s on 16 vCPUs (Intel Xeon).", "melt and quench of the insulator on the channel with PET-MAD, 10 runs (275 atoms): 995 to 2,035 s each on 16 vCPUs (AMD EPYC).", "r²SCAN relaxation of the stack in our DFT code, 10 runs (371 atoms): 245 to 726 s each on 16 vCPUs (AMD EPYC, Intel Xeon).", "melt, quench and vibrations of the glass with PET-MAD, on its energy's gradient, 6 runs (102 atoms): 2,949 to 3,103 s each on 4 vCPUs (AMD EPYC).", "r²SCAN relaxation of the glass in our DFT code, 6 runs (102 atoms): 189 to 676 s each on 16 vCPUs (AMD EPYC, Intel Xeon).", "levels of the glass in our DFT code, once with HSE06 and twice with dielectric-dependent PBE0, 6 runs (102 atoms): 336 to 571 s each on 16 vCPUs (AMD EPYC, Intel Xeon)."]}